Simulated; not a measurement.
{"formula": "Y2Zn16Ga", "space_group": "R3m", "property": "plasma frequency and Fermi velocity", "method": {"name": "r²SCAN", "program": "The DFT code and BoltzTraP2 26.3.1", "known_error": "In our tests on 28 metals, its plasma frequencies missed the measured ones by 13% in the median and were mostly too high, most of all in the magnets Fe and FeSn, at 1.7 and 2.6 times the measured."}, "notes": ["BoltzTraP2 interpolated the bands from 1572 irreducible k-points. The sums over the Fermi surface are at 300 K, without spin–orbit coupling. The plasma frequency is Drude's, unscreened. All electrons are taken to have one mean free path λ, which isn't calculated. Correlations that make electrons heavier are left out."], "values": {"plasma_frequency_eV": 4.31, "rms_fermi_velocity_1e5_m_per_s": 7.76, "resistivity_times_mean_free_path_1e-16_ohm_m2": 21.8, "lowest_plasma_frequency_eV": 4.06, "highest_plasma_frequency_eV": 4.75, "resistivity_times_mean_free_path_along_best_axis_1e-16_ohm_m2": 18.9, "resistivity_times_mean_free_path_along_worst_axis_1e-16_ohm_m2": 23.5}, "structure": {"cell": {"a": 8.892, "c": 12.928}, "sites": [["Y", "3a", 0, 0, 0], ["Y", "3a", 0, 0, 0.3315], ["Zn", "3a", 0, 0, 0.5686], ["Zn", "9b", 0.1626, 0.8374, 0.1535], ["Zn", "9b", 0.1641, 0.8359, 0.4988], ["Zn", "9b", 0.1725, 0.8275, 0.8448], ["Zn", "18c", 0, 0.2996, 0.6654], ["Ga", "3a", 0, 0, 0.7658]], "relaxed_in": "r²SCAN", "starting_structure": "a calculated one from the Alexandria database"}, "ground_state": {"method": "r²SCAN", "program": "dft", "energy_above_hull_meV_per_atom": 4, "magnetic_order": "none"}, "notes_on_the_results": {"notes": ["The plasma frequency is 4.06 eV in the ab plane and 4.75 along c, with a root mean square of 4.31. On their own k-mesh, these sums have 0.18 states per eV and atom at the Fermi level.", "The resistivity times λ is 23.5 × 10⁻¹⁶ Ω m² in the ab plane and 18.9 along c, with a harmonic mean of 21.8."]}, "run_times": {"this_property": ["r²SCAN single point with band energies, 9 runs (19 atoms, 175 k-points): from 18 s (bands at 44 k-points) to 5.2 min (bands at 1,572 k-points) on 16 vCPUs (AMD EPYC), summing to 14 min.", "BoltzTraP2, band interpolation and Boltzmann transport, 5 runs (19 atoms): from 6 s (4 bands, 44 irreducible k-points) to 22 s (6 bands, 1,572 irreducible k-points) on 4 vCPUs (AMD EPYC), summing to 49 s.", "Together these used 3.8 vCPU-hours."]}}